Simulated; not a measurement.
{"material": "amorphous Si₅₈Al₄₂ oxynitride with 28% N", "family": "silicate glasses and oxynitrides", "design": {"base": "Si", "second": "Al", "second_percent": 42, "third": null, "third_percent": 0, "fourth": null, "fourth_percent": 0, "nitrogen": 28}, "nominal_atomic_percent": {"Al": 16.34, "N": 17.11, "O": 43.99, "Si": 22.57}, "method": "One cell of this glass, which learned potentials quenched from the melt and DFT then relaxed. One cell's values scatter about the glass's. Springs kept the hot anions from pairing. So fast a quench leaves more disorder than a real glass has, and the composition may really crystallise or unmix. VASP then calculated the cells in r²SCAN+rVV10 at one k-point, without spin. A cell counts as relaxed if no force is over 0.15 eV/Å. A learned potential proposes how the ions follow a strain or a field, and directions in which it slides are pinned. That can leave one cell's modulus a fifth too high. The moduli are Voigt's averages, an upper bound. Neighbours are counted within 1.32 times the cation's usual distance to its three nearest anions, and their means are over the cations. The mean bond length averages each kind of bond's median. The formation energy is from the elements' crystals and molecules, whose runs had their own cutoff and k-meshes, with no correction. The electrons' responses are plain r²SCAN's. The spectrum is of independent electrons on a finer mesh, with the empty bands raised by HSE06's shift. Tauc's line is fitted where α is 30,000 to 200,000 per cm, and no gap is given where it ends well below the cells' lowest transitions. The index is at 633 nm, from ε∞ in a finite field, with that spectrum's dispersion.", "check_against_measurements": {"summary": "Against measurements on dense films and bulk glasses of oxides and oxynitrides, this method's mean error, and its root-mean-square error in a change, were: density 1% low and 5% (45 cases); Young's modulus 18% low and 21% (29 cases); index 1% high and 3% (34 cases); dielectric constant κ 3% low and 37% (76 cases); Tauc gap 13% low and 23% (31 cases, and 1 with no value). Over amorphous materials of all sorts, they were 1% high and 2% for 50 bond lengths, and 1% high and 13% for 53 coordination numbers. No formation energy or thermal conductivity was compared.", "properties": {"density": {"bar": "met", "least_change_taken_as_resolved": "12%"}, "Young's modulus": {"bar": "missed, with an error in a change of 21% (23% among films), against a bar of 11% and 64% for predicting no change", "least_change_taken_as_resolved": "26%"}, "refractive index": {"bar": "missed, with an error in a change of 4.1% among films, against a bar of 3.5% and 19% for predicting no change", "least_change_taken_as_resolved": "7%"}, "dielectric constant κ": {"bar": "missed, with an error in a change of 37% (45% among films), against a bar of 15% and 90% for predicting no change", "least_change_taken_as_resolved": "45%"}, "Tauc gap": {"bar": "missed, with an error in a change of 23%, against a bar of 9% and 39% for predicting no change", "least_change_taken_as_resolved": "26%"}, "mean bond length": {"bar": "missed, with an error in a change of 2.7% among films, against a bar of 2% and 22% for predicting no change", "least_change_taken_as_resolved": "4%"}, "mean coordination number": {"bar": "missed, with an error in a change of 13% (15% among films), against a bar of 10% and 69% for predicting no change", "least_change_taken_as_resolved": "17%"}}}, "atoms_in_the_cell": {"Al": 15, "N": 17, "O": 43, "Si": 23}, "density_g_per_cm3": 2.83, "youngs_modulus_gpa": 147.468, "mean_coordination": 4.132, "mean_bond_length_angstrom": 1.733, "formation_energy_ev_per_atom": -2.422, "static_dielectric_constant": 6.989, "refractive_index": 1.716, "tauc_gap_ev": 5.539, "bulk_modulus_gpa": 103.25, "shear_modulus_gpa": 58.428, "electronic_dielectric_constant": 2.891, "hse06_gap_between_levels_at_gamma_ev": 4.352, "failures": [], "structure_from_the_learned_potential": {"cubic_cell_side_angstrom": 10.494, "positions_angstrom": {"Al": [[1.09, 0.845, 6.287], [9.448, 6.456, 6.29], [9.427, 2.313, 0.287], [6.626, 7.639, 8.628], [5.919, 2.591, 7.52], [4.417, 9.414, 10.373], [7.039, 10.266, 0.265], [0.776, 6.292, 8.399], [1.654, 2.185, 0.783], [10.451, 5.067, 0.933], [1.162, 8.055, 5.936], [1.352, 5.709, 3.904], [5.376, 6.639, 1.561], [5.365, 2.758, 4.343], [10.02, 2.921, 4.837]], "N": [[2.548, 6.46, 8.165], [4.985, 7.074, 7.942], [9.632, 1.574, 3.67], [10.463, 7.75, 7.346], [2.942, 8.563, 3.53], [6.419, 1.936, 3.219], [9.086, 7.531, 1.16], [3.162, 6.026, 4.506], [8.351, 3.583, 4.593], [3.224, 9.187, 8.898], [5.729, 4.498, 4.739], [9.473, 2.507, 8.859], [2.218, 1.305, 9.662], [6.057, 9.344, 9.484], [7.785, 6.175, 5.555], [8.125, 2.559, 1.548], [6.944, 1.132, 7.94]], "O": [[8.035, 8.2, 3.894], [2.803, 0.849, 7.054], [1.715, 1.585, 4.817], [5.393, 7.71, 4.918], [9.143, 10.318, 7.768], [8.219, 6.928, 9.027], [8.77, 5.038, 0.427], [5.139, 1.944, 5.945], [4.657, 4.88, 9.396], [0.411, 6.68, 5.097], [10.266, 4.999, 7.479], [0.453, 6.386, 10.148], [1.018, 3.952, 4.402], [0.037, 2.366, 6.499], [5.574, 3.474, 0.948], [2.286, 2.548, 2.379], [1.444, 0.066, 2.874], [4.088, 5.453, 1.484], [4.373, 2.517, 8.39], [3.587, 3.37, 4.448], [10.464, 8.96, 9.79], [4.996, 10.043, 6.958], [3.331, 10.126, 1.11], [3.726, 0.201, 4.677], [6.505, 6.639, 0.229], [0.15, 1.154, 1.096], [0.96, 10.214, 7.79], [5.881, 0.995, 0.631], [1.475, 8.18, 1.282], [0.722, 5.662, 2.339], [3.006, 8.161, 6.17], [9.642, 9.622, 2.514], [7.138, 9.296, 1.678], [4.035, 4.67, 6.794], [6.397, 6.53, 2.94], [7.175, 8.74, 7.309], [0.392, 3.455, 0.466], [6.978, 3.879, 7.018], [3.007, 3.445, 0.03], [1.68, 3.477, 8.22], [4.261, 7.973, 1.092], [1.165, 9.741, 5.313], [8.467, 0.62, 10.14]], "Si": [[7.238, 4.528, 5.53], [2.922, 8.717, 1.786], [2.137, 2.832, 3.902], [10.178, 9.192, 8.237], [2.922, 2.701, 9.025], [8.507, 1.126, 8.567], [6.439, 2.224, 1.506], [8.121, 6.462, 0.106], [6.366, 10.006, 7.871], [8.406, 8.608, 2.349], [2.311, 10.076, 4.111], [4.156, 4.83, 5.175], [4.35, 4.331, 0.408], [2.372, 0.071, 8.6], [10.393, 0.529, 2.581], [3.499, 7.881, 7.855], [0.135, 7.832, 0.47], [8.119, 2.418, 3.269], [4.196, 0.639, 6.148], [6.887, 7.121, 4.359], [0.057, 3.349, 7.883], [4.079, 5.642, 8.109], [3.796, 7.596, 4.683]]}}, "structure_relaxed_by_dft": {"cubic_cell_side_angstrom": 10.507, "positions_angstrom": {"Al": [[1.095, 0.832, 6.297], [9.462, 6.461, 6.296], [9.44, 2.303, 0.282], [6.633, 7.659, 8.64], [5.929, 2.599, 7.531], [4.426, 9.42, 10.396], [7.045, 10.292, 0.259], [0.783, 6.293, 8.416], [1.656, 2.192, 0.78], [10.457, 5.06, 0.931], [1.165, 8.057, 5.944], [1.341, 5.701, 3.913], [5.382, 6.652, 1.568], [5.37, 2.763, 4.359], [10.032, 2.922, 4.855]], "N": [[2.551, 6.486, 8.168], [4.997, 7.082, 7.958], [9.654, 1.593, 3.665], [10.472, 7.751, 7.359], [2.947, 8.594, 3.547], [6.432, 1.963, 3.219], [9.093, 7.54, 1.167], [3.156, 6.031, 4.499], [8.359, 3.576, 4.622], [3.24, 9.204, 8.919], [5.732, 4.507, 4.745], [9.492, 2.512, 8.863], [2.207, 1.315, 9.665], [6.066, 9.362, 9.492], [7.798, 6.183, 5.557], [8.142, 2.561, 1.547], [6.965, 1.137, 7.933]], "O": [[8.032, 8.225, 3.895], [2.808, 0.845, 7.061], [1.734, 1.545, 4.807], [5.395, 7.703, 4.93], [9.166, 10.331, 7.792], [8.226, 6.951, 9.046], [8.774, 5.045, 0.431], [5.156, 1.948, 5.96], [4.64, 4.876, 9.396], [0.407, 6.681, 5.105], [10.284, 5.004, 7.48], [0.448, 6.385, 10.168], [1.026, 3.939, 4.419], [0.073, 2.363, 6.507], [5.593, 3.493, 0.934], [2.281, 2.537, 2.38], [1.438, 0.045, 2.872], [4.096, 5.464, 1.48], [4.38, 2.511, 8.397], [3.59, 3.366, 4.448], [10.486, 8.962, 9.81], [5.006, 10.058, 6.975], [3.329, 10.146, 1.106], [3.748, 0.196, 4.693], [6.508, 6.651, 0.232], [0.152, 1.156, 1.091], [0.976, 10.204, 7.799], [5.89, 1.012, 0.63], [1.477, 8.186, 1.292], [0.693, 5.652, 2.352], [3.013, 8.174, 6.179], [9.64, 9.647, 2.503], [7.14, 9.309, 1.665], [4.022, 4.68, 6.797], [6.411, 6.542, 2.942], [7.193, 8.756, 7.315], [0.392, 3.455, 0.453], [6.972, 3.901, 7.035], [3.018, 3.437, 0.04], [1.689, 3.5, 8.24], [4.27, 7.991, 1.118], [1.16, 9.746, 5.328], [8.473, 0.633, 10.149]], "Si": [[7.241, 4.539, 5.54], [2.919, 8.741, 1.803], [2.142, 2.819, 3.907], [10.195, 9.192, 8.253], [2.93, 2.705, 9.039], [8.525, 1.135, 8.573], [6.452, 2.241, 1.508], [8.125, 6.471, 0.11], [6.384, 10.025, 7.88], [8.407, 8.625, 2.346], [2.309, 10.117, 4.128], [4.156, 4.838, 5.177], [4.356, 4.339, 0.403], [2.381, 0.071, 8.617], [10.405, 0.532, 2.579], [3.518, 7.9, 7.869], [0.133, 7.835, 0.483], [8.135, 2.431, 3.274], [4.211, 0.644, 6.163], [6.899, 7.13, 4.369], [0.068, 3.355, 7.893], [4.077, 5.658, 8.111], [3.795, 7.605, 4.685]]}}, "run_times": ["melt and quench on the learned potential PET-MAD-S 1.6 (with VASP's single points, to correct its pressure), 6 runs (98 to 103 atoms): 3,475 to 7,009 s each on 4 vCPUs (AMD EPYC, Intel Xeon).", "r²SCAN+rVV10 relaxation in VASP, 6 runs (98 to 103 atoms): 217 to 721 s each on 16 vCPUs (AMD EPYC, Intel Xeon).", "r²SCAN response to a field in VASP, 4 runs (98 to 103 atoms): 490 to 1,828 s each on 16 vCPUs (AMD EPYC, Intel Xeon).", "r²SCAN+rVV10 force constants in VASP, 4 runs (98 to 103 atoms): 412 to 626 s each on 16 vCPUs (AMD EPYC).", "r²SCAN+rVV10 elastic constants in VASP, 6 runs (98 to 103 atoms): 525 to 1,063 s each on 16 vCPUs (AMD EPYC, Intel Xeon).", "HSE06 levels in VASP, 4 runs (98 to 103 atoms): 112 to 265 s each on 16 vCPUs (AMD EPYC, Intel Xeon).", "r²SCAN optical spectrum in VASP, 4 runs (98 to 103 atoms): 319 to 670 s each on 16 vCPUs (AMD EPYC, Intel Xeon)."]}